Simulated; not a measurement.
{"formula": "BiZnO2F", "space_group": "P4mm", "property": "refractive index and optical absorption", "method": {"name": "r²SCAN by independent particles, moved to HSE06's gap, without excitons, local fields, phonons or spin–orbit coupling", "program": "dft", "known_error": "In our tests on 54 crystals with direct gaps over 1.2 eV, it missed the refractive index measured below the gap by 3% on average, while Abbe numbers were about a quarter too high, and absorption near the edge was often only half the measured."}, "notes": ["Local fields would lower the index and the absorption most for light polarised perpendicular to its layers. In our tests on four layered semiconductors, that index less the one within the layers was 0.2 to 0.6 too high, so a large birefringence may be half the real one, and a small one many times too small or of the wrong sign. If p, d or f levels of Bi form a band edge, spin–orbit coupling mixes them, which can shrink the spread between polarisations.", "The onsets share the error of HSE06's gap. In our tests on 56 compounds of Tl, Pb or Bi, HSE06 without spin–orbit coupling missed the measured gap by 0.5 eV on average, and was usually too wide.", "The remaining notes are on the crystal's structure and ground state.", "The gap of an oxide of Zn, Cd, In or tetravalent Sn in r²SCAN is often half the real one.", "With spin–orbit coupling a gap in r²SCAN is usually too narrow, so it needn't be nearer the real one than the gap without."], "caution": "Some of these results are doubtful; see the notes after them.", "values": {"refractive_index_at_long_wavelengths": 2.0, "electronic_permittivity": 3.98, "refractive_index_at_589_nm": 2.05, "refractive_index_at_589_nm_by_polarisation": {"across c": 2.09, "along c": 1.96}, "birefringence_at_long_wavelengths": 0.124, "birefringence_at_589_nm": 0.134, "abbe_number": 26, "onset_of_direct_absorption_at_1_per_μm_eV": 3.9, "onset_above_band_gap_eV": 1.29, "onset_of_direct_absorption_at_10_per_μm_eV": 4.96, "direct_absorption_at_589_nm_per_μm": 0, "efficiency_of_an_ideal_solar_cell_0.5_μm_thick_by_direct_absorption_percent": 0.1}, "structure": {"cell": {"a": 3.823, "c": 4.951}, "sites": [["Bi", "1a", 0, 0, 0], ["Zn", "1b", 0.5, 0.5, 0.3766], ["O", "2c", 0.5, 0, 0.2331], ["F", "1b", 0.5, 0.5, 0.7693]], "relaxed_in": "r²SCAN", "starting_structure": "a calculated one from the Open Quantum Materials Database"}, "ground_state": {"method": "r²SCAN", "program": "dft", "energy_above_hull_meV_per_atom": 27, "magnetic_order": "none"}, "notes_on_the_results": {"notes": ["Every transition is moved up by 0.92 eV, which makes the least direct gap 3.87 eV, as in HSE06. The band gap in HSE06 is 2.60 eV, and without phonons nothing is absorbed between the two.", "The transition across r²SCAN's least direct gap, at Z, is allowed: its Kane energy 2|p|²/m is 1.08 eV, as a mean over polarisations (0.00 across c and 3.3 along c).", "Some polarisation reaches 1 per μm at 3.87 eV, and at 3.97 eV all of them do, a spread of 0.10 eV. By axis, it is first reached at 3.97 eV across c and 3.87 eV along c.", "Up to 11 eV, the mean ε₂, smoothed by 0.1 eV, has peaks of 5.7 at 7.3 eV and 7.4 at 8.4 eV.", "Sunlight (AM1.5G) offers 5.0 mA/cm² above the band gap of 2.60 eV, of which a film 500 nm thick on a mirror, with no reflection at its front, absorbs 0.0 by direct transitions. With only the radiative loss of a perfect absorber with that gap, a film's efficiency would be 0.1%. With so indirect a gap a real film also absorbs with a phonon's help, as silicon does, and could be far more efficient.", "Spin–orbit coupling, which is left out, narrows the least direct gap by 0.32 eV, and may move the onsets by as much. A solar cell's efficiency could be far from this one."]}, "run_times": {"this_property": ["HSE06 single point with band energies (5 atoms, 180 k-points, bands at 2 k-points): 12 s on 16 vCPUs (AMD EPYC).", "r²SCAN single point with independent-particle optics (5 atoms, 200 k-points, 100-point k-mesh for the optics, 40 bands, k·p interpolation between the k-points): 18 s on 4 vCPUs (AMD EPYC).", "r²SCAN single point with independent-particle optics (5 atoms, 200 k-points, 1 k-point for the optics, 9 empty bands): 7 s on 4 vCPUs (AMD EPYC).", "Together these used 4.9 vCPU-minutes."]}}